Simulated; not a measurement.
{"formula": "NpH2Br6", "space_group": "Pnnm", "property": "effective masses", "method": {"name": "r²SCAN+rVV10 without spin–orbit coupling or phonons, as the bare bands' conductivity masses, averaged over each edge's carriers at 300 K", "program": "The DFT code and BoltzTraP2 26.3.1"}, "notes": ["A carrier's mass is the harmonic mean over directions.", "The distance to the next band is the least at one k-point, among the states within 0.1 eV of the edge.", "Spin–orbit coupling splits a degenerate valence top, and can make the holes' density-of-states mass lighter.", "The moments are held in their order, which a real crystal may have lost at 300 K. Another order, even of nearly the same energy, can halve or double a heavy mass.", "Values are capped at 50 mₑ. A heavier mass is only rough, and the interpolation's noise can make it far too light.", "In reality an actinide's 5f bands are much changed by spin–orbit coupling and by correlation, which are left out, so the figures for any edge that is made of them are only a rough guide.", "The remaining notes are on the crystal's structure and ground state.", "A partly filled 5f shell has several states in r²SCAN, and a calculation can end in one that is up to 0.1 eV per atom above the lowest, with another gap and another ranking of the magnetic orders.", "The ground state's moments on neptunium are the spins alone, without the orbital moments that spin–orbit coupling brings. The real moments on neptunium, and their order, may be quite different, or they may vanish.", "r²SCAN puts the filled 5f levels of neptunium too high and the empty ones too low, so the real gap may be much wider than r²SCAN's, as it was by 1.5 to 2 eV in our tests of three dioxides.", "With spin–orbit coupling a gap in r²SCAN+rVV10 is usually too narrow, so it needn't be nearer the real one than the gap without.", "r²SCAN+rVV10 can choose the wrong magnetic order, or give one to a crystal that really has none."], "caution": "Some of these results are doubtful; see the notes after them.", "structure": {"cell": {"a": 6.137, "b": 6.804, "c": 12.068}, "sites": [["Np", "2a", 0, 0, 0], ["H", "4f", 0, 0.5, 0.3387], ["Br", "4g", 0.2337, 0.3278, 0], ["Br", "8h", 0.2204, 0.3459, 0.3332]], "relaxed_in": "r²SCAN+rVV10", "starting_structure": "a calculated one from the Alexandria database"}, "values": {"electron_mass_mₑ": "over 50", "electron_masses_by_direction_mₑ": {"along b": "over 50", "along c": "over 50", "along a": "over 50"}, "electron_density_of_states_mass_mₑ": 24, "effective_density_of_conduction_states_at_300_K_per_cm3": 3e+21, "distance_to_the_next_conduction_band_of_its_spin_eV": 0.0, "hole_mass_mₑ": 9.9, "hole_masses_by_direction_mₑ": {"along b": 4.5, "along a": 16, "along c": "over 50"}, "hole_density_of_states_mass_mₑ": 9.0, "effective_density_of_valence_states_at_300_K_per_cm3": 6.7e+20, "distance_to_the_next_valence_band_of_its_spin_eV": 0.0}, "ground_state": {"method": "r²SCAN+rVV10", "program": "dft", "energy_above_hull_meV_per_atom": 29, "magnetic_order": "antiferromagnetic"}, "notes_on_the_results": {"notes": ["Electrons: 89 mₑ along b, 490 along c and 1200 along a, with a harmonic mean of 210. Their density-of-states mass, with all bands and valleys, is 24.4 mₑ. Two bands of one spin meet at the edge, to within 5 meV.", "Holes: 4.45 mₑ along b, 16.2 along a and 66 along c, with a harmonic mean of 9.94. Their density-of-states mass, with all bands and valleys, is 8.96 mₑ. Two bands of one spin meet at the edge, to within 5 meV.", "The gap of these bands, 1.53 eV, is well under HSE06's, 2.77, so their edges may be other states than the real ones, or have other shapes.", "The magnetic cell is twice as large as the crystal's primitive cell. That folds the bands, so the next band can be the same one, brought from another wavevector.", "A check of the slopes at some points suggests that the interpolation makes the holes about 10% too heavy.", "The remaining notes are on the crystal's structure and ground state.", "The crystal's relaxation began in space group P2_1/c with 18 atoms in the primitive cell, and ended within 0.03 Å of the higher symmetry of space group Pnnm.", "Started from a learned potential's guess instead, DFT relaxes the crystal into another form, with space group P2_1/c and 28.07 Å³ per atom, which is 5 meV per atom lower.", "In its magnetic order, a distortion shifts atoms by up to 0.08 Å, which is averaged out in the structure that is given."], "on_the_method": {"known_error": "We have no test on magnets or on bands as narrow as its electrons' and holes', whose masses depend strongly on the functional, and whose real carriers often hop as small polarons."}}, "run_times": {"this_property": ["r²SCAN+rVV10 single point with band energies, 7 runs (36 atoms, 48 k-points, spin-polarised): from 16 min (bands at 1 k-point) to 23 min (bands at 160 k-points) on 16 vCPUs (Intel Xeon), summing to 2.3 h.", "BoltzTraP2, band interpolation and Boltzmann transport (36 atoms, 28 bands, 100 irreducible k-points): 5 s on 4 vCPUs (AMD EPYC).", "Together these used 36 vCPU-hours."]}}